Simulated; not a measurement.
{"formula": "Li2AlO(BO3)", "space_group": "P2_1/c", "property": "surface energy and band edges", "of": {"face": "(0 0 1)", "termination": "O, with B at 0.10 Å beneath it as cut"}, "method": {"name": "r²SCAN on a slab, with HSE06 for the band edges that are marked so", "program": "dft", "known_error": "In our tests on ten faces, ionisation energies were on average 0.4 eV off in HSE06 and 0.8 in r²SCAN, and up to 1.1 and 1.7 too low (MgO), and seven faces' affinities 0.3 and 0.4 eV off on average, and up to 0.9 and 1.2; the surface energy is untested."}, "notes": ["The cut parts groups that share a corner in the crystal, and leaves the bridging O on only one of them. Such a face may bond again in a way that wasn't found, and lie much lower.", "The band edges are the crystal's own, and leave out the face's states in the gap.", "The cut breaks 6.3 B–O (1.39 Å) and 6.3 Li–O (2.01 Å) bonds per nm², for the two new faces together.", "The slab is bare and stoichiometric. A learned potential (PET-OMat) chose its cut and starting positions, from which r²SCAN relaxed it, with its middle held. A reconstruction may have been missed.", "The remaining notes are on the crystal's structure and ground state.", "The gap in r²SCAN is typically 20 to 30% too narrow, by our tests."], "caution": "Some of these results are doubtful; see the notes after them.", "values": {"surface_energy_J_per_m2": 1.58, "ionisation_energy_eV": 6.69, "electron_affinity_eV": 1.02, "ionisation_energy_hse06_eV": 7.56, "electron_affinity_hse06_eV": 0.72, "gap_at_face_eV": 4.56, "filled_surface_states_above_valence_top_eV": 0.64, "empty_surface_states_below_conduction_bottom_eV": 0.47, "tensile_surface_stress_averaged_over_directions_N_per_m": -0.2, "outer_atoms_move_out_from_slab_middle_A": {"O": -0.42}}, "structure": {"cell": {"a": 6.282, "b": 5.049, "c": 10.27, "beta": 95.79}, "sites": [["Li", "4e", 0.1061, 0.1368, 0.2882], ["Li", "4e", 0.2257, 0.1714, 0.5721], ["Al", "4e", 0.4988, 0.6489, 0.658], ["B", "4e", 0.2013, 0.6773, 0.4409], ["O", "4e", 0.0505, 0.7022, 0.8598], ["O", "4e", 0.2642, 0.087, 0.9206], ["O", "4e", 0.3026, 0.6942, 0.0495], ["O", "4e", 0.3992, 0.1441, 0.2157]], "relaxed_in": "r²SCAN", "starting_structure": "a measured one from the Crystallography Open Database", "slab": {"atoms": 96, "thickness_A": 30.7, "surface_cell": {"a": 5.05, "b": 6.28, "gamma": 90.0}}}, "ground_state": {"method": "r²SCAN", "program": "dft", "energy_above_hull_meV_per_atom": 13, "magnetic_order": "none"}, "notes_on_the_results": {"notes": ["The lowest of the face's empty states lies only 1.49 eV under the vacuum level, and so may reach well outside the face."]}, "run_times": {"this_property": ["The learned potential PET-OMat, first guess at the structure, which DFT may not use (32 atoms): 12 s on 4 vCPUs (AMD EPYC).", "The learned potential PET-OMat, screening and relaxations of candidate slabs, 4 runs: from 3.4 min (at most 128 atoms, 1 face) to 11 min (at most 128 atoms, 12 faces) on 16 vCPUs, summing to 29 min.", "r²SCAN relaxation in a fixed cell, 5 runs (cell with vacuum): from 18 s (64 atoms, 12 k-points, 7 steps) to 35 s (64 atoms, 8 k-points, 10 steps) on 16 vCPUs (AMD EPYC), summing to 2.4 min.", "r²SCAN single point, 7 runs (cell with vacuum): from 8 s (64 atoms, 6 k-points) to 33 s (96 atoms, 16 k-points) on 16 vCPUs (AMD EPYC), summing to 1.8 min.", "r²SCAN single point, 3 runs (32 atoms): from 16 s (32 k-points) to 17 s (48 k-points) on 4 vCPUs (AMD EPYC), summing to 50 s.", "r²SCAN single point with band energies, 2 runs (96 atoms, cell with vacuum): 39 s (8 k-points, bands at 18 k-points) and 56 s (16 k-points, bands at 29 k-points) on 16 vCPUs (AMD EPYC).", "r²SCAN single point with band energies, 2 runs (32 atoms, bands at 1 k-point): 11 s (18 k-points) and 15 s (24 k-points) on 4 vCPUs (AMD EPYC).", "HSE06 single point with band energies (32 atoms, 18 k-points, bands at 3 k-points): 17 s on 16 vCPUs (AMD EPYC).", "HSE06 single point, 2 runs (64 atoms, 6 k-points, cell with vacuum): 26 to 36 s each on 16 vCPUs (AMD EPYC).", "Together these used 9.6 vCPU-hours.", "These runs were for 3 cuts of its faces together."]}}